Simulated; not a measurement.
{"material": "amorphous Nb₂O₅ on AlGaAs₂", "family": "amorphous insulators on silicon, germanium and other cubic channels", "design": {"channel": "AlGaAs2", "host": "Nb", "guest": null, "share": 0.4, "nitrogen": 0}, "what": "one periodic stack of amorphous Nb₂O₅ and AlGaAs₂(001), with two interfaces", "formula": "Al24Ga24Nb36As40O102", "method": "A stack is periodic, with two abrupt interfaces on AlGaAs₂(001), and has no native oxide, interlayer, hydrogen or fixed charge. Both of the channel's faces end in Al and Ga. The insulator has just enough extra anions to take the electrons of the faces' cut bonds. The channel is an unstrained, ordered cell of eight atoms, and not a random alloy. The insulator was melted and quenched between the faces by the learned potential PET-MAD, with every mass set to 25 u, under restraints that keep the channel whole, its back bonds free of anions, the anions apart and the film unpolarised. Then r²SCAN relaxed it for up to about eight steps at one k-point, with the channel's inner planes held, and lined up the two sides by the potentials at their atoms. The insulator's edges are medians over 6 cells of the glass alone, which PET-MAD quenched and r²SCAN relaxed. They are from PBE0 with 1/ε∞ of exact exchange, in one snapshot of PET-MAD's zero-point and 300 K vibrations. The channel's edges are HSE06's at r²SCAN's lattice, with the valence edge raised as spin–orbit coupling raises r²SCAN's. The code is our DFT code, but for the channel's lattice and spin–orbit shift and the glass's ε∞, which are VASP's.", "check_against_measurements": {"summary": "This method failed its check, against internal photoemission from one group on 12 channels and photoemission from seven groups on silicon. Between channels, a change in the insulator's conduction edge over the channel's valence edge was 0.68 eV off (root mean square), where 0.5 was allowed and predicting no change gives 0.70. A change of insulator was 0.69 eV off for electrons, against 0.64, and 0.87 for holes, against 0.92. Without silica, both were about twice as far off as predicting no change. Against internal photoemission, the conduction edges of insulators other than silica lay 0.5 eV too low on silicon, on average, and 0.5 eV too high on germanium. Barriers for holes were 0.7 eV too high on average, and Al₂O₃'s and HfO₂'s on silicon 0.9 to 2.3 eV too high. Nine of the alloy channels weren't compared, SiGe among them. The channel's gap, which the barrier for electrons subtracts, is unchecked, as are the density, the permittivity and the bonds.", "properties": {}}, "caveats": ["The potential feels no long-range field, and it sets where the ions near the interface end up, and so the interface's dipole. Melting eight pairs again in r²SCAN moved their mean barriers by up to 0.7 eV, and the standard errors leave that out.", "A stack has a gap if r²SCAN gives it over 0.3 eV at its one k-point. The others are averaged in, and the mean is unsound if they are the majority.", "By our own rule, a cell is partly crystallised if its cations' strongest Bragg peak is over half a perfect crystal's. Glassy ones have 0.15 to 0.4 of it, and some lie between.", "The hybrid's gaps of these glasses can miss those of real films by about 2 eV either way. Silica's is 9.9 eV against a measured 8.9 (Afanas'ev and Stesmans, 2000)."], "this_stack": {"electron_barrier_ev": -0.162, "hole_barrier_ev": 3.694, "r2scan_gap_at_one_k_point_ev": 0.796}, "mean_of_all_stacks": {"electron_barrier_ev": -0.38, "hole_barrier_ev": 3.913, "percent_with_a_gap": 60.0}, "partly_crystallised": false, "strongest_bragg_peak_of_the_cations": 0.293, "mean_atom_of_the_channel_faces": {"bonds_to_insulator_anions": 2.125, "bonds_to_insulator_cations": 0.062, "bonds_along_the_face": 0.0, "share_with_under_four_bonds": 0.0}, "largest_force_left_ev_angstrom": 0.052, "quench_ps": 13.8, "structure_from_learned_potential": {"lattice_angstrom": [[11.347, 0.0, 0.0], [0.0, 11.347, 0.0], [0.0, 0.0, 34.99]], "sites_fractional": [["Al", 0.9582, 0.973, 0.4094], ["Ga", 0.2523, 0.2571, 0.3975], ["Al", 0.0131, 0.5296, 0.4012], ["Ga", 0.2273, 0.7285, 0.3996], ["Al", 0.5061, 0.0523, 0.4072], ["Ga", 0.7356, 0.2238, 0.4034], ["Al", 0.4628, 0.4531, 0.4065], ["Ga", 0.7439, 0.7738, 0.4013], ["As", 0.1128, 0.3791, 0.3628], ["As", 0.3688, 0.1243, 0.3595], ["As", 0.1148, 0.8784, 0.3665], ["As", 0.3775, 0.616, 0.3663], ["As", 0.6246, 0.3734, 0.3663], ["As", 0.8773, 0.1185, 0.3645], ["As", 0.6029, 0.8876, 0.3659], ["As", 0.8627, 0.6284, 0.3643], ["Al", 0.996, 0.2469, 0.324], ["Ga", 0.2452, 0.9927, 0.3241], ["Al", 0.996, 0.7502, 0.3248], ["Ga", 0.2486, 0.4989, 0.3241], ["Al", 0.5014, 0.2511, 0.324], ["Ga", 0.7445, 0.9968, 0.3253], ["Al", 0.497, 0.7487, 0.3255], ["Ga", 0.7467, 0.4958, 0.3249], ["As", 0.1246, 0.125, 0.2838], ["As", 0.3754, 0.375, 0.2838], ["As", 0.1246, 0.625, 0.2838], ["As", 0.3754, 0.875, 0.2838], ["As", 0.6246, 0.125, 0.2838], ["As", 0.8754, 0.375, 0.2838], ["As", 0.6246, 0.625, 0.2838], ["As", 0.8754, 0.875, 0.2838], ["Al", 0.0, 0.0, 0.2432], ["Ga", 0.25, 0.25, 0.2432], ["Al", 0.0, 0.5, 0.2432], ["Ga", 0.25, 0.75, 0.2432], ["Al", 0.5, 0.0, 0.2432], ["Ga", 0.75, 0.25, 0.2432], ["Al", 0.5, 0.5, 0.2432], ["Ga", 0.75, 0.75, 0.2432], ["As", 0.1246, 0.375, 0.2027], ["As", 0.3754, 0.125, 0.2027], ["As", 0.1246, 0.875, 0.2027], ["As", 0.3754, 0.625, 0.2027], ["As", 0.6246, 0.375, 0.2027], ["As", 0.8754, 0.125, 0.2027], ["As", 0.6246, 0.875, 0.2027], ["As", 0.8754, 0.625, 0.2027], ["Al", 0.0, 0.25, 0.1622], ["Ga", 0.25, 0.0, 0.1622], ["Al", 0.0, 0.75, 0.1622], ["Ga", 0.25, 0.5, 0.1622], ["Al", 0.5, 0.25, 0.1622], ["Ga", 0.75, 0.0, 0.1622], ["Al", 0.5, 0.75, 0.1622], ["Ga", 0.75, 0.5, 0.1622], ["As", 0.1246, 0.125, 0.1216], ["As", 0.3754, 0.375, 0.1216], ["As", 0.1246, 0.625, 0.1216], ["As", 0.3754, 0.875, 0.1216], ["As", 0.6246, 0.125, 0.1216], ["As", 0.8754, 0.375, 0.1216], ["As", 0.6246, 0.625, 0.1216], ["As", 0.8754, 0.875, 0.1216], ["Al", 0.001, 0.0006, 0.0792], ["Ga", 0.2584, 0.2397, 0.0797], ["Al", 0.0024, 0.4948, 0.082], ["Ga", 0.2479, 0.7541, 0.0819], ["Al", 0.4969, 0.0039, 0.0804], ["Ga", 0.7503, 0.2516, 0.0792], ["Al", 0.5013, 0.4974, 0.0806], ["Ga", 0.7461, 0.7555, 0.0819], ["As", 0.1274, 0.367, 0.0417], ["As", 0.3921, 0.1338, 0.0364], ["As", 0.1269, 0.8732, 0.0377], ["As", 0.3851, 0.6391, 0.0437], ["As", 0.6199, 0.3725, 0.0372], ["As", 0.8822, 0.1315, 0.0379], ["As", 0.6159, 0.8717, 0.0416], ["As", 0.875, 0.625, 0.0456], ["Al", 0.0024, 0.2652, 0.9941], ["Ga", 0.2886, 0.9772, 0.0035], ["Al", 0.0151, 0.7177, 0.0034], ["Ga", 0.2469, 0.5172, 0.0124], ["Al", 0.5554, 0.2471, 0.9804], ["Ga", 0.7322, 0.0106, 0.0065], ["Al", 0.4978, 0.7501, 0.993], ["Ga", 0.729, 0.5324, 0.0051], ["O", 0.4003, 0.8721, 0.9813], ["O", 0.7591, 0.5327, 0.9502], ["O", 0.1476, 0.7635, 0.8225], ["O", 0.8105, 0.4037, 0.8785], ["O", 0.6961, 0.0926, 0.6901], ["O", 0.6569, 0.7349, 0.4459], ["O", 0.123, 0.4302, 0.9211], ["Nb", 0.5673, 0.4926, 0.4991], ["O", 0.1039, 0.2805, 0.7636], ["O", 0.6286, 0.4118, 0.5512], ["O", 0.1249, 0.9633, 0.5072], ["Nb", 0.9265, 0.0883, 0.85], ["Nb", 0.2151, 0.8107, 0.4925], ["O", 0.7032, 0.1569, 0.5775], ["O", 0.4095, 0.9619, 0.7927], ["O", 0.0165, 0.4744, 0.5157], ["Nb", 0.1922, 0.4161, 0.8703], ["O", 0.7981, 0.8549, 0.4909], ["O", 0.7736, 0.942, 0.9594], ["Nb", 0.7991, 0.3773, 0.8239], ["O", 0.9498, 0.442, 0.5904], ["Nb", 0.1119, 0.7412, 0.7722], ["Nb", 0.6431, 0.7913, 0.4949], ["O", 0.6242, 0.1297, 0.4226], ["O", 0.4668, 0.4031, 0.7937], ["O", 0.8795, 0.9411, 0.8226], ["Nb", 0.855, 0.8681, 0.7768], ["O", 0.4213, 0.4027, 0.5113], ["Nb", 0.1772, 0.5824, 0.9376], ["O", 0.4526, 0.0383, 0.7092], ["O", 0.0368, 0.9283, 0.7644], ["O", 0.27, 0.1478, 0.5062], ["O", 0.2613, 0.0037, 0.9498], ["O", 0.2101, 0.4217, 0.4728], ["O", 0.8044, 0.977, 0.7422], ["O", 0.5169, 0.5043, 0.4498], ["Nb", 0.3477, 0.2843, 0.5371], ["O", 0.716, 0.2985, 0.7791], ["Nb", 0.8482, 0.0774, 0.5874], ["O", 0.8275, 0.271, 0.4468], ["Nb", 0.882, 0.8408, 0.9243], ["O", 0.6358, 0.1131, 0.9756], ["O", 0.8455, 0.3479, 0.5355], ["O", 0.5084, 0.3289, 0.8631], ["O", 0.8162, 0.914, 0.5996], ["Nb", 0.8059, 0.7572, 0.5775], ["O", 0.2407, 0.8085, 0.7457], ["Nb", 0.7921, 0.3567, 0.9315], ["Nb", 0.5988, 0.2825, 0.5923], ["O", 0.6692, 0.4781, 0.8165], ["Nb", 0.1104, 0.062, 0.9287], ["O", 0.8277, 0.2066, 0.8363], ["O", 0.4325, 0.2411, 0.9485], ["O", 0.7881, 0.6239, 0.6106], ["O", 0.1916, 0.3275, 0.5548], ["O", 0.429, 0.3102, 0.5828], ["Nb", 0.0916, 0.4187, 0.7903], ["O", 0.3849, 0.0546, 0.8924], ["Nb", 0.0198, 0.3341, 0.5555], ["O", 0.8083, 0.1925, 0.9263], ["O", 0.5648, 0.9416, 0.919], ["O", 0.0207, 0.2486, 0.5001], ["O", 0.5958, 0.1506, 0.8937], ["O", 0.0543, 0.3703, 0.8441], ["O", 0.3692, 0.3426, 0.4166], ["Nb", 0.5731, 0.6932, 0.7717], ["O", 0.7943, 0.5984, 0.54], ["Nb", 0.789, 0.4833, 0.5759], ["O", 0.3404, 0.8149, 0.8853], ["O", 0.9444, 0.7871, 0.5489], ["O", 0.1502, 0.9537, 0.8823], ["Nb", 0.5518, 0.156, 0.6902], ["O", 0.3372, 0.9023, 0.5192], ["Nb", 0.8677, 0.0309, 0.6905], ["O", 0.8233, 0.9913, 0.8898], ["O", 0.234, 0.4427, 0.8145], ["Nb", 0.0879, 0.0897, 0.7593], ["Nb", 0.122, 0.5419, 0.479], ["Nb", 0.1652, 0.7926, 0.879], ["O", 0.5367, 0.2011, 0.6386], ["O", 0.228, 0.6506, 0.5068], ["O", 0.491, 0.641, 0.813], ["O", 0.8731, 0.1061, 0.6395], ["O", 0.3113, 0.5296, 0.9609], ["O", 0.1648, 0.6025, 0.8808], ["Nb", 0.8693, 0.3836, 0.4807], ["Nb", 0.4067, 0.9079, 0.9234], ["O", 0.9111, 0.8924, 0.6776], ["O", 0.4986, 0.7327, 0.9399], ["O", 0.0229, 0.1452, 0.8894], ["O", 0.117, 0.5759, 0.7648], ["O", 0.9292, 0.7454, 0.9636], ["O", 0.9068, 0.3606, 0.9707], ["Nb", 0.4322, 0.2108, 0.8969], ["O", 0.9788, 0.1947, 0.5793], ["O", 0.741, 0.7523, 0.9091], ["O", 0.2774, 0.2769, 0.8813], ["O", 0.0436, 0.107, 0.8123], ["O", 0.1757, 0.7523, 0.9333], ["O", 0.6101, 0.5538, 0.7432], ["O", 0.0939, 0.1815, 0.9652], ["O", 0.9665, 0.4805, 0.4468], ["O", 0.9087, 0.0199, 0.5385], ["O", 0.3563, 0.5012, 0.8729], ["Nb", 0.1096, 0.1242, 0.4805], ["O", 0.9143, 0.4467, 0.795], ["O", 0.6709, 0.7935, 0.5527], ["O", 0.108, 0.601, 0.9894], ["O", 0.5518, 0.6482, 0.5113], ["O", 0.7251, 0.4611, 0.4801], ["O", 0.943, 0.731, 0.7649], ["O", 0.5463, 0.2956, 0.7201], ["O", 0.6164, 0.6433, 0.9884], ["Nb", 0.5934, 0.3952, 0.7632], ["O", 0.1658, 0.1687, 0.4345], ["Nb", 0.4927, 0.4852, 0.8477], ["Nb", 0.3686, 0.9298, 0.7472], ["Nb", 0.9516, 0.8933, 0.505], ["O", 0.7088, 0.7779, 0.7851], ["O", 0.4106, 0.0405, 0.4475], ["O", 0.2756, 0.8087, 0.4449], ["Nb", 0.6995, 0.0589, 0.9218], ["O", 0.5587, 0.9301, 0.4946], ["O", 0.987, 0.7924, 0.887], ["O", 0.6978, 0.3815, 0.6174], ["O", 0.993, 0.1153, 0.7155], ["O", 0.8682, 0.8578, 0.4161], ["O", 0.9861, 0.0214, 0.4572], ["O", 0.6409, 0.3397, 0.9492], ["O", 0.4755, 0.1581, 0.5301], ["O", 0.0027, 0.9601, 0.9454], ["O", 0.5891, 0.5552, 0.8875], ["Nb", 0.4204, 0.0317, 0.4994], ["O", 0.0507, 0.7726, 0.4812], ["Nb", 0.6389, 0.643, 0.9293], ["O", 0.4835, 0.7928, 0.7416], ["O", 0.1281, 0.613, 0.4235], ["O", 0.2378, 0.0528, 0.7451]]}, "structure_after_r2scan": {"lattice_angstrom": [[11.347, 0.0, 0.0], [0.0, 11.347, 0.0], [0.0, 0.0, 34.99]], "sites_fractional": [["Al", 0.9631, 0.9719, 0.4096], ["Ga", 0.2608, 0.2636, 0.3976], ["Al", 0.0284, 0.5239, 0.4038], ["Ga", 0.2329, 0.725, 0.4005], ["Al", 0.5116, 0.0477, 0.4072], ["Ga", 0.7365, 0.2213, 0.4037], ["Al", 0.4701, 0.4561, 0.4055], ["Ga", 0.7518, 0.7753, 0.4022], ["As", 0.1184, 0.3784, 0.3624], ["As", 0.372, 0.1242, 0.361], ["As", 0.1176, 0.8745, 0.3676], ["As", 0.3814, 0.6173, 0.366], ["As", 0.6278, 0.3705, 0.3661], ["As", 0.8797, 0.1181, 0.3653], ["As", 0.6089, 0.8865, 0.3664], ["As", 0.8695, 0.6234, 0.368], ["Al", 0.9968, 0.2474, 0.3239], ["Ga", 0.2457, 0.9937, 0.3244], ["Al", 0.9957, 0.7483, 0.3254], ["Ga", 0.2509, 0.5009, 0.3235], ["Al", 0.5021, 0.2508, 0.3237], ["Ga", 0.7466, 0.9984, 0.3248], ["Al", 0.4993, 0.7508, 0.325], ["Ga", 0.7495, 0.4975, 0.3253], ["As", 0.1246, 0.125, 0.2838], ["As", 0.3754, 0.375, 0.2838], ["As", 0.1246, 0.625, 0.2838], ["As", 0.3754, 0.875, 0.2838], ["As", 0.6246, 0.125, 0.2838], ["As", 0.8754, 0.375, 0.2838], ["As", 0.6246, 0.625, 0.2838], ["As", 0.8754, 0.875, 0.2838], ["Al", 0.0, 0.0, 0.2432], ["Ga", 0.25, 0.25, 0.2432], ["Al", 0.0, 0.5, 0.2432], ["Ga", 0.25, 0.75, 0.2432], ["Al", 0.5, 0.0, 0.2432], ["Ga", 0.75, 0.25, 0.2432], ["Al", 0.5, 0.5, 0.2432], ["Ga", 0.75, 0.75, 0.2432], ["As", 0.1246, 0.375, 0.2027], ["As", 0.3754, 0.125, 0.2027], ["As", 0.1246, 0.875, 0.2027], ["As", 0.3754, 0.625, 0.2027], ["As", 0.6246, 0.375, 0.2027], ["As", 0.8754, 0.125, 0.2027], ["As", 0.6246, 0.875, 0.2027], ["As", 0.8754, 0.625, 0.2027], ["Al", 0.0, 0.25, 0.1622], ["Ga", 0.25, 0.0, 0.1622], ["Al", 0.0, 0.75, 0.1622], ["Ga", 0.25, 0.5, 0.1622], ["Al", 0.5, 0.25, 0.1622], ["Ga", 0.75, 0.0, 0.1622], ["Al", 0.5, 0.75, 0.1622], ["Ga", 0.75, 0.5, 0.1622], ["As", 0.1246, 0.125, 0.1216], ["As", 0.3754, 0.375, 0.1216], ["As", 0.1246, 0.625, 0.1216], ["As", 0.3754, 0.875, 0.1216], ["As", 0.6246, 0.125, 0.1216], ["As", 0.8754, 0.375, 0.1216], ["As", 0.6246, 0.625, 0.1216], ["As", 0.8754, 0.875, 0.1216], ["Al", 0.0011, 0.0008, 0.0795], ["Ga", 0.2588, 0.2405, 0.0801], ["Al", 0.0018, 0.4956, 0.0819], ["Ga", 0.2477, 0.7543, 0.082], ["Al", 0.4969, 0.0043, 0.0802], ["Ga", 0.7503, 0.252, 0.0798], ["Al", 0.5006, 0.4985, 0.0805], ["Ga", 0.7458, 0.7557, 0.0823], ["As", 0.1274, 0.3673, 0.0416], ["As", 0.3937, 0.1374, 0.036], ["As", 0.1273, 0.8743, 0.0375], ["As", 0.3851, 0.6407, 0.0427], ["As", 0.622, 0.3745, 0.0372], ["As", 0.8826, 0.1331, 0.0381], ["As", 0.6172, 0.872, 0.0409], ["As", 0.8746, 0.627, 0.0454], ["Al", 0.0014, 0.2662, 0.9949], ["Ga", 0.2895, 0.9791, 0.0043], ["Al", 0.0146, 0.72, 0.0038], ["Ga", 0.2457, 0.5177, 0.0123], ["Al", 0.5589, 0.2528, 0.9805], ["Ga", 0.7335, 0.0137, 0.0066], ["Al", 0.4992, 0.7519, 0.9925], ["Ga", 0.7303, 0.5342, 0.005], ["O", 0.4018, 0.875, 0.9814], ["O", 0.764, 0.5393, 0.9499], ["O", 0.1511, 0.7685, 0.8223], ["O", 0.8174, 0.4109, 0.8784], ["O", 0.6963, 0.0913, 0.6867], ["O", 0.6569, 0.7519, 0.4473], ["O", 0.1203, 0.4322, 0.9184], ["Nb", 0.5863, 0.5, 0.4959], ["O", 0.1018, 0.2816, 0.7608], ["O", 0.6434, 0.4189, 0.549], ["O", 0.1312, 0.9671, 0.5069], ["Nb", 0.9318, 0.0924, 0.8498], ["Nb", 0.2228, 0.8138, 0.4925], ["O", 0.7048, 0.1636, 0.5752], ["O", 0.423, 0.9632, 0.7889], ["O", 0.036, 0.4847, 0.5196], ["Nb", 0.1969, 0.4272, 0.868], ["O", 0.8029, 0.8568, 0.495], ["O", 0.7767, 0.9478, 0.959], ["Nb", 0.8102, 0.3841, 0.824], ["O", 0.9541, 0.4448, 0.5931], ["Nb", 0.1159, 0.7475, 0.7719], ["Nb", 0.6464, 0.8015, 0.4964], ["O", 0.6263, 0.1282, 0.4241], ["O", 0.4788, 0.4037, 0.7913], ["O", 0.8812, 0.9453, 0.8218], ["Nb", 0.862, 0.8777, 0.7752], ["O", 0.45, 0.4067, 0.5076], ["Nb", 0.1716, 0.5821, 0.9376], ["O", 0.4532, 0.0438, 0.7056], ["O", 0.0403, 0.9315, 0.7629], ["O", 0.2737, 0.1539, 0.5055], ["O", 0.2641, 0.0061, 0.9502], ["O", 0.2383, 0.4047, 0.4884], ["O", 0.8136, 0.9926, 0.7418], ["O", 0.5403, 0.5119, 0.4462], ["Nb", 0.3473, 0.3003, 0.5307], ["O", 0.7286, 0.3027, 0.7788], ["Nb", 0.8484, 0.0816, 0.5857], ["O", 0.8265, 0.269, 0.4489], ["Nb", 0.8842, 0.8472, 0.9242], ["O", 0.6404, 0.1193, 0.9752], ["O", 0.8574, 0.3559, 0.5367], ["O", 0.5131, 0.3357, 0.8624], ["O", 0.8171, 0.921, 0.597], ["Nb", 0.8076, 0.757, 0.5776], ["O", 0.2444, 0.8164, 0.7453], ["Nb", 0.7961, 0.3644, 0.9317], ["Nb", 0.5965, 0.2905, 0.5882], ["O", 0.6789, 0.4809, 0.8162], ["Nb", 0.116, 0.0683, 0.9287], ["O", 0.8344, 0.2124, 0.8368], ["O", 0.4361, 0.2468, 0.9485], ["O", 0.7883, 0.6276, 0.6117], ["O", 0.1977, 0.3276, 0.5583], ["O", 0.4324, 0.3278, 0.5775], ["Nb", 0.0949, 0.4229, 0.7871], ["O", 0.3847, 0.0629, 0.8934], ["Nb", 0.0288, 0.337, 0.5584], ["O", 0.8124, 0.1996, 0.9257], ["O", 0.5667, 0.9504, 0.9194], ["O", 0.0257, 0.2544, 0.5021], ["O", 0.5983, 0.1572, 0.8935], ["O", 0.0571, 0.3815, 0.8416], ["O", 0.3668, 0.3577, 0.4198], ["Nb", 0.5803, 0.6984, 0.7672], ["O", 0.8098, 0.6071, 0.5422], ["Nb", 0.7958, 0.4864, 0.5775], ["O", 0.342, 0.8209, 0.8864], ["O", 0.9541, 0.7961, 0.551], ["O", 0.1526, 0.9579, 0.8817], ["Nb", 0.5543, 0.1599, 0.6867], ["O", 0.3422, 0.9072, 0.5192], ["Nb", 0.8698, 0.0358, 0.6884], ["O", 0.826, 0.9977, 0.8895], ["O", 0.2379, 0.4357, 0.8107], ["Nb", 0.0919, 0.0961, 0.7573], ["Nb", 0.1453, 0.5287, 0.4829], ["Nb", 0.1675, 0.7974, 0.8793], ["O", 0.5376, 0.2102, 0.6357], ["O", 0.2382, 0.6517, 0.5067], ["O", 0.5046, 0.6461, 0.8092], ["O", 0.8757, 0.1102, 0.6376], ["O", 0.3074, 0.5315, 0.9594], ["O", 0.1706, 0.6051, 0.88], ["Nb", 0.8823, 0.3777, 0.4812], ["Nb", 0.4098, 0.9136, 0.9242], ["O", 0.9053, 0.8943, 0.6762], ["O", 0.5032, 0.7398, 0.9394], ["O", 0.0301, 0.15, 0.8881], ["O", 0.123, 0.5821, 0.764], ["O", 0.9315, 0.7523, 0.9635], ["O", 0.9077, 0.3644, 0.9715], ["Nb", 0.4351, 0.2175, 0.8972], ["O", 0.9852, 0.1987, 0.5805], ["O", 0.7442, 0.7579, 0.9089], ["O", 0.2848, 0.291, 0.881], ["O", 0.0441, 0.1097, 0.8104], ["O", 0.1742, 0.753, 0.9328], ["O", 0.6219, 0.555, 0.7418], ["O", 0.0945, 0.1853, 0.9653], ["O", 0.9952, 0.4612, 0.4492], ["O", 0.919, 0.0291, 0.5379], ["O", 0.3601, 0.5095, 0.8649], ["Nb", 0.1113, 0.1282, 0.4802], ["O", 0.9197, 0.4553, 0.7929], ["O", 0.6687, 0.7913, 0.5557], ["O", 0.1057, 0.6015, 0.9895], ["O", 0.562, 0.6533, 0.5106], ["O", 0.7491, 0.4734, 0.4801], ["O", 0.9476, 0.7357, 0.7661], ["O", 0.5594, 0.2943, 0.7185], ["O", 0.6156, 0.6426, 0.9872], ["Nb", 0.6061, 0.3959, 0.7613], ["O", 0.1688, 0.1795, 0.4357], ["Nb", 0.5043, 0.4889, 0.8454], ["Nb", 0.3751, 0.9324, 0.7442], ["Nb", 0.9597, 0.8937, 0.507], ["O", 0.7134, 0.7873, 0.7793], ["O", 0.4159, 0.0382, 0.4482], ["O", 0.2805, 0.8118, 0.4449], ["Nb", 0.7029, 0.0674, 0.922], ["O", 0.5669, 0.9443, 0.4992], ["O", 0.9903, 0.797, 0.887], ["O", 0.6962, 0.387, 0.6155], ["O", 0.0028, 0.1128, 0.7118], ["O", 0.8722, 0.8594, 0.4202], ["O", 0.9918, 0.0277, 0.4568], ["O", 0.6447, 0.3456, 0.9492], ["O", 0.4769, 0.1728, 0.5285], ["O", 0.0065, 0.9668, 0.9443], ["O", 0.5909, 0.5602, 0.8873], ["Nb", 0.4252, 0.0392, 0.4999], ["O", 0.0582, 0.7764, 0.4823], ["Nb", 0.6421, 0.648, 0.929], ["O", 0.4858, 0.794, 0.7367], ["O", 0.1461, 0.6025, 0.4272], ["O", 0.2422, 0.0576, 0.7456]]}, "definitions": "The barrier for holes is the channel's valence edge less the insulator's, and that for electrons is the insulator's conduction edge less the channel's. By our own rule, the glass's valence edge passes over one filled level for every 20 anions, which in oxides usually puts it 0.2 to 0.7 eV under the highest, and with nitrogen can put it further. Its conduction edge passes over up to as many empty levels that are spread over fewer than ten atoms.", "run_times": ["r²SCAN and HSE06 on the channel's crystal in our DFT code (8 atoms): 41 s on 16 vCPUs (AMD EPYC).", "melt, quench and vibrations of the glass with PET-MAD, 6 runs (98 atoms): 1,696 to 1,790 s each on 4 vCPUs (Intel Xeon).", "r²SCAN relaxation of the glass in our DFT code, 6 runs (98 atoms): 217 to 749 s each on 16 vCPUs (AMD EPYC, Intel Xeon).", "levels of the glass in our DFT code, once with HSE06 and twice with dielectric-dependent PBE0, 6 runs (98 atoms): 242 to 459 s each on 16 vCPUs (AMD EPYC).", "melt and quench of the insulator on the channel with PET-MAD, 10 runs (226 atoms): 502 to 2,036 s each on 16 vCPUs (AMD EPYC, Intel Xeon).", "r²SCAN relaxation of the stack in our DFT code, 10 runs (226 atoms): 325 to 538 s each on 16 vCPUs (AMD EPYC, Intel Xeon)."]}